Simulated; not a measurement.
{"formula": "Ba6PdAu2", "space_group": "Pnnm", "property": "Mössbauer parameters", "of": {"nucleus": "197Au"}, "method": {"name": "r²SCAN", "program": "dft", "known_error": "Those of linear gold(I) were 11 to 38% too small, and those of square-planar gold(III) up to 1.9 mm/s off, most of all where the measured one is near zero."}, "notes": ["Spin–orbit coupling is left out, which can move the gradients at and beside Au. In our tests it moved some heavy elements' by next to nothing, and Bi's in Bi₂Se₃ by over half.", "The line was fitted to shifts from −1.47 to +2.45 mm/s, so one outside that range may be further off."], "structure": {"cell": {"a": 7.665, "b": 8.145, "c": 13.852}, "sites": [["Ba", "4g", 0.2235, 0.3279, 0], ["Ba", "8h", 0.2374, 0.8356, 0.1623], ["Pd", "2a", 0, 0, 0], ["Au", "4f", 0, 0.5, 0.1761]], "relaxed_in": "r²SCAN", "starting_structure": "a calculated one from the Alexandria database"}, "values": {"sites": {"Au": {"isomer_shift_mm_per_s": null, "quadrupole_splitting_mm_per_s": 0.55, "Vzz_1e21_V_per_m2": 4.78, "asymmetry": 0.7, "Vzz_axis": "at 52° to its shortest bond (to Ba)"}}}, "ground_state": {"method": "r²SCAN", "program": "dft", "energy_above_hull_meV_per_atom": 0, "magnetic_order": "none", "kind_of_order_is_decided_in_this_method": false}, "notes_on_the_results": {"notes": ["The parameters are for atoms at rest. Velocities are for the γ ray of 77.3 keV. The splitting has the sign of eQVzz, for the ground level's tabulated quadrupole moment Q of +547 mb (Stone, IAEA, INDC(NDS)-0833, 2021).", "At Au the isomer shift comes out as +8.62 mm/s.", "By Löwdin's projections in the DFT code, Au's d orbitals hold 9.70 electrons, and dxy + dx²−y² − (dxz + dyz)/2 − dz² is 0.00, with z along the axis of Vzz. These counts move charge from anions to cations, so they compare only between sites with like neighbours, and to about 0.03 electron. A positive imbalance makes Vzz more positive, but uneven p orbitals, which aren't counted, often outweigh it.", "The isomer shift is against a source in Pt, from the density at the nucleus by a straight line that is fitted to the measured shifts of 12 sites. It misses those by nearly a fifth of their range, so the shift isn't given as a value."]}, "run_times": {"this_property": ["r²SCAN single point with electric field gradients (18 atoms, 224 k-points): 6.2 min on 4 vCPUs (Intel Xeon).", "r²SCAN single point with electric field gradients on a coarser k-mesh as a check (18 atoms, 108 k-points): 1.8 min on 4 vCPUs (Intel Xeon).", "r²SCAN single point (18 atoms, 108 k-points): 54 s on 16 vCPUs (Intel Xeon).", "Together these used 46 vCPU-minutes."]}}